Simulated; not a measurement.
{"formula": "NaLu(SeO4)2", "space_group": "C2/m", "property": "orbital make-up of the electronic states", "method": {"name": "r²SCAN, with Löwdin's projections of the states", "program": "our DFT code", "known_error": "In our tests on 61 crystals, our DFT code and VASP agreed within 0.05 eV on a centre and 1 point on a share nine times in ten, but another choice of orbitals often changes a share by 10 to 60% of itself, and typically moves a centre by 0.1 eV, or by 0.3 for an early metal's d and 0.7 for a metal's p."}, "notes": ["Our DFT code projects the states on free atoms' orbitals, made orthogonal by Löwdin's method, and our own script averages over energy, so counts and shares are approximate.", "A shell's centre is the mean energy of the middle 80% of its filled states, over all its element's atoms, and its marks are the means around their 10% and 90% points. Its count includes its share of the bonds, so a formally empty shell has one too.", "What a shell has below the lowest energy that is counted, as in the 2s bands of N, O and F, is left out, so its count can be short.", "Energies are from the valence-band top, and states are counted down to −12 eV. A shell may have gaps between its marks, so its centre is a mean and needn't be a level. Weight in a distant band can pull a mark far out, and the centre too.", "The shares of the highest filled and the lowest empty state are means over any states that are degenerate with them. Those within 0.3 eV can differ, since a flatter band nearby can outweigh that state.", "The d shell of Lu is wide enough to take in part of the neighbours' states, so its weight in the filled states can be too high.", "r²SCAN puts Lu's filled 4f levels too high, so their centre is too shallow.", "These states are calculated without spin–orbit coupling, which would split Lu 4f and Se 4p.", "The remaining notes are on the crystal's structure and ground state.", "The gap in r²SCAN is typically 20 to 30% too narrow, by our tests."], "caution": "Some of these results are doubtful; see the notes after them.", "structure": {"cell": {"a": 8.664, "b": 5.669, "c": 7.295, "beta": 90.82}, "sites": [["Na", "2a", 0, 0, 0], ["Lu", "2c", 0, 0, 0.5], ["Se", "4i", 0.3568, 0, 0.2563], ["O", "4i", 0.2445, 0, 0.4368], ["O", "4i", 0.2664, 0, 0.0628], ["O", "8j", 0.0313, 0.263, 0.7238]], "relaxed_in": "r²SCAN", "starting_structure": "a calculated one, made by putting other elements into a structure from the Materials Project or the Crystallography Open Database and relaxing it with the learned potential PET-OMat"}, "values": {"filled_shells": {"Lu 5d": {"electrons_per_atom": 1.1, "centre_eV": -3.42, "lower_mark_eV": -7.4, "upper_mark_eV": -1.2}, "Lu 4f": {"electrons_per_atom": 14.0, "centre_eV": -1.81, "lower_mark_eV": -2.2, "upper_mark_eV": -1.3}, "Se 4p": {"electrons_per_atom": 1.4, "centre_eV": -5.42, "lower_mark_eV": -6.0, "upper_mark_eV": -3.4}, "O 2p": {"electrons_per_atom": 4.9, "centre_eV": -2.23, "lower_mark_eV": -5.9, "upper_mark_eV": -0.5}}, "shares_within_0.3_eV_of_the_valence_band_top_percent": {"O 2p": 96, "Lu 4f": 2, "Se 4p": 1, "the rest": 1}, "shares_within_0.3_eV_of_the_conduction_band_bottom_percent": {"O 2p": 28, "Lu 5d": 2, "Se 4p": 1, "the rest": 69}, "shares_of_the_highest_filled_state_percent": {"O 2p": 98, "the rest": 1}, "shares_of_the_lowest_empty_state_percent": {"O 2p": 25, "Lu 5d": 2, "Se 4p": 1, "the rest": 72}}, "ground_state": {"method": "r²SCAN", "program": "our DFT code", "energy_above_hull_meV_per_atom": 9, "magnetic_order": "none"}, "notes_on_the_results": {"notes": ["The rest of the states lies in shells that aren't named, such as most elements' outer s, or in no orbital, as between the atoms. At the conduction-band bottom it is so large that the named shells are a poor description. Most metals' empty p shells aren't projected on, so their neighbours' counts and shares take in part of that weight.", "The remaining notes are on the crystal's structure and ground state.", "The crystal lies 9 meV per atom above another structure of this formula, one built by analogy with a form of NaTmS₂O₈, in space group P2_1/m."]}, "run_times": {"this_property": ["Our DFT code, r²SCAN single point with density of states (12 atoms, 144 k-points, 1,152-point k-mesh for the density of states): 13 s on 16 vCPUs (AMD EPYC)."]}}